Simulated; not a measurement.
{"formula": "BaCuSF", "space_group": "P4/nmm", "property": "point defect", "of": {"defect": "F vacancy"}, "method": {"name": "HSE06 supercell at one k-point, with the atoms held where r²SCAN left them after a search in PBEsol, and corrected for its size", "program": "VASP 6.6.1, with our DFT code for the band gap and the permittivities, and pydefect 0.10.1 for the correction", "known_error": "Seven anion vacancies' levels were 0.5 eV from measured ones on average."}, "notes": ["Charges from +1 to −1 were calculated, in a supercell of 64 atoms whose images lie 11.6 Å apart. There, at one mean-value k-point, away from Γ, VASP relaxed five defect structures with PBEsol, and then, with r²SCAN, the best at each charge that the defect held. A relaxation stops, often at its first step in the second functional, once it is predicted to gain under 4 meV more in the first or 8 meV in the second, and that gain is counted. One that runs out of steps may have up to 50 meV left. The size correction (after Kumagai and Oba) uses a static permittivity of 12.2 to 14.0 by axis.", "The remaining notes are on the crystal's structure and ground state.", "r²SCAN puts Cu's and Ag's filled d levels too high, so such a compound's gap is typically 0.6 to 1.1 eV too narrow, and can close."], "caution": "Some of these results are doubtful; see the notes after them.", "values": {"host_band_gap_eV": 2.76, "stable_charges": [1, 0], "transition_levels": [{"charges": "+1/0", "above_valence_band_eV": 2.0, "below_conduction_band_eV": 0.77}]}, "structure": {"origin_choice": 2, "cell": {"a": 4.092, "c": 9.071}, "sites": [["Ba", "2c", 0.25, 0.25, 0.3209], ["Cu", "2a", 0.75, 0.25, 0], ["S", "2c", 0.25, 0.25, 0.8568], ["F", "2b", 0.75, 0.25, 0.5]], "relaxed_in": "r²SCAN", "starting_structure": "a calculated one from the Materials Project"}, "ground_state": {"method": "r²SCAN", "program": "our DFT code", "energy_above_hull_meV_per_atom": 0, "magnetic_order": "none"}, "notes_on_the_results": {"notes": ["VASP then ran HSE06 on two of the defect's structures and on the perfect cell, with the atoms held. Those are the states that were stable in r²SCAN or might become so, and the hybrid hasn't tested any other charge. The valence-band top is the perfect cell's highest level, moved by r²SCAN's step from its k-point to the true top, and the gap of 2.8 eV is HSE06's by our DFT code.", "As the Fermi level rises through the gap, the defect's charge goes from +1 to 0. (+1/0) lies 2.00 eV above the valence-band top and 0.77 eV below the conduction-band bottom. No negative state was found to be stable in the gap.", "Counting from the valence-band top, the study from r²SCAN's energies, in the same gap, has (+1/0) at 1.96 eV.", "At a charge of +1, its 4 nearest Ba (at first 2.61 Å away) move about 0.15 Å outwards, and its 4 nearest F (at first 2.89 Å away) move about 0.2 Å inwards. At a charge of 0, with one unpaired electron and 84% of the atoms' spin on four Ba, its 4 nearest Ba (at first 2.61 Å away) move by under 0.05 Å on average, and its 4 nearest F (at first 2.89 Å away) move about 0.05 Å inwards.", "HSE06 often makes so wide a gap too narrow, by a few tenths of an eV or, in the widest, by over 2 eV, so levels may lie further from one edge or both than is given, and one just inside the true gap may be missed."]}, "run_times": {"this_property": ["Our DFT code, r²SCAN single point (8 atoms, 64 k-points): 16 s on 4 vCPUs (AMD EPYC 7R43).", "Our DFT code, HSE06 single point (8 atoms, 64 k-points): 10 s on 16 vCPUs (AMD EPYC).", "Our DFT code, r²SCAN single point with band energies (8 atoms, 128 k-points, bands at 4 k-points): 4 s on 4 vCPUs (AMD EPYC 9R45).", "Our DFT code, r²SCAN DFPT Γ-point phonons, permittivity and Born charges with their ground state (8 atoms, 100 k-points, further k-points of its own for the field's response): 63 s on 4 vCPUs (Intel Xeon 6975P-C).", "pydefect, finite-size charge corrections, 5 runs: 2 to 3 s each on 4 vCPUs (AMD EPYC), summing to 11 s.", "Its runs, timed or not, include those on the perfect crystal, and the semilocal search for the defect's structures."]}}